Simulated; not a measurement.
{"formula": "Mg11Cu4In9", "space_group": "Cmmm", "property": "core-level shift in X-ray photoemission", "of": {"line": "Mg 2p", "reference": "magnesium, in space group 194"}, "method": {"name": "r²SCAN without spin–orbit coupling, with a core electron lifted to the Fermi level on one atom in a supercell of 72 atoms, and the valence electrons relaxed (ΔSCF). Our own script subtracts the reference crystal's result", "program": "VASP 6.6.1", "known_error": "In our tests on 43 lines of metals it missed the measured shifts by 0.3 eV on average, and Pd's and Pt's in intermetallics were about 0.6 too high."}, "notes": ["The sites of Mg are numbered as the structure lists them, and a value without a site is the mean over its atoms.", "A positive shift is a higher binding energy than the reference's. The initial-state part is from the level's depth in the ground state, and the screening part is positive where the hole is screened less well than in the reference. Satellites, vibrations and surfaces are left out.", "The level's depth is from the crystal's own cell, and the screening part from two runs of the supercell with the same settings, with the hole and without. There the hole's atom is a species of its own, and the others may have softer PAW files.", "The reference was calculated at its measured structure."], "values": {"binding_energy_from_the_fermi_level_eV": 49.9, "binding_energy_shift_eV": 0.4, "initial_state_part_eV": 0.25, "screening_part_eV": 0.15, "binding_energy_from_the_fermi_level_by_site_eV": {"Mg1": 50.07, "Mg2": 49.85, "Mg3": 50.13, "Mg4": 49.8, "Mg5": 49.83}, "binding_energy_shift_by_site_eV": {"Mg1": 0.57, "Mg2": 0.35, "Mg3": 0.63, "Mg4": 0.3, "Mg5": 0.33}, "initial_state_part_by_site_eV": {"Mg1": 0.49, "Mg2": 0.14, "Mg3": 0.56, "Mg4": 0.12, "Mg5": 0.16}, "screening_part_by_site_eV": {"Mg1": 0.07, "Mg2": 0.2, "Mg3": 0.08, "Mg4": 0.18, "Mg5": 0.17}, "counted_from": "the Fermi level", "reference_counted_from": "the Fermi level"}, "structure": {"cell": {"a": 13.485, "b": 20.123, "c": 3.604}, "sites": [["Mg", "2a", 0, 0, 0], ["Mg", "4g", 0.3132, 0, 0], ["Mg", "4i", 0, 0.158, 0], ["Mg", "4i", 0, 0.3745, 0], ["Mg", "8p", 0.2458, 0.1705, 0], ["Cu", "8q", 0.1488, 0.4001, 0.5], ["In", "2c", 0.5, 0, 0.5], ["In", "8q", 0.1102, 0.262, 0.5], ["In", "8q", 0.1469, 0.0746, 0.5]], "relaxed_in": "r²SCAN", "starting_structure": "a calculated one from the Alexandria database"}, "ground_state": {"method": "r²SCAN", "program": "our DFT code", "energy_above_hull_meV_per_atom": 25, "magnetic_order": "none"}, "run_times": {"this_property": ["VASP, r²SCAN ground state with its core levels, 2 runs: 19 s (2 atoms, 5,733 k-points) and 6.8 min (24 atoms, 192 k-points) on 16 vCPUs.", "VASP, r²SCAN ΔSCF core-level binding energy from a ground state and a core-hole run, 6 runs: from 2.1 min (36 atoms, 48 k-points) to 16 min (72 atoms, 3×3×3 k-mesh) on 16 vCPUs, summing to 57 min.", "Together these used 17 vCPU-hours.", "Its runs, timed or not, include those on its reference."]}}